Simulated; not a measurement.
{"formula": "YAgSe2", "space_group": "P-3m1", "property": "effective masses", "method": {"name": "r²SCAN without spin–orbit coupling or phonons, as the bare bands' conductivity masses, averaged over each edge's carriers at 300 K", "program": "The DFT code and BoltzTraP2 26.3.1", "known_error": "In our tests against HSE06 with spin–orbit coupling, r²SCAN's mean masses were 8% off for the electrons of 12 semiconductors and 13% off for the holes of nine, which were mostly too light."}, "notes": ["A carrier's mass is the harmonic mean over directions.", "The distance to the next band is the least at one k-point, among the states within 0.1 eV of the edge.", "Spin–orbit coupling splits a degenerate valence top, and can make the holes' density-of-states mass lighter.", "The remaining notes are on the crystal's structure and ground state.", "r²SCAN puts Cu's and Ag's filled d levels too high, so such a compound's gap is typically 0.6 to 1.1 eV too narrow, and can close."], "caution": "The crystal's structure or ground state is in some doubt; see the notes after the results.", "values": {"electron_mass_mₑ": 0.67, "electron_masses_by_direction_mₑ": {"in the ab plane": 0.48, "along c": 3.2}, "electron_density_of_states_mass_mₑ": 2.4, "effective_density_of_conduction_states_at_300_K_per_cm3": 9.3e+19, "conduction_bottom_at": "L", "distance_to_the_next_conduction_band_eV": 1.42, "hole_mass_mₑ": 0.46, "hole_masses_by_direction_mₑ": {"in the ab plane": 0.4, "along c": 0.66}, "hole_density_of_states_mass_mₑ": 0.87, "effective_density_of_valence_states_at_300_K_per_cm3": 2e+19, "valence_top_at": "A", "distance_to_the_next_valence_band_eV": 0.0}, "structure": {"cell": {"a": 4.077, "c": 6.702}, "sites": [["Ag", "1a", 0, 0, 0], ["Y", "1b", 0, 0, 0.5], ["Se", "2d", "1/3", "2/3", 0.2544]], "relaxed_in": "r²SCAN", "starting_structure": "a calculated one from the Alexandria database"}, "ground_state": {"method": "r²SCAN", "program": "dft", "energy_above_hull_meV_per_atom": 25, "magnetic_order": "none"}, "notes_on_the_results": {"notes": ["Two bands meet at the valence top, to within 5 meV.", "The remaining notes are on the crystal's structure and ground state.", "The crystal lies 25 meV per atom above another structure of this formula, one built by analogy with a form of YAgTe₂, in space group P-42_1m.", "Another structure of this formula, one from the Materials Project in space group P2_12_12_1, lies 15 meV per atom below the crystal."]}, "run_times": {"this_property": ["r²SCAN single point with band energies, 5 runs (4 atoms, 144 k-points): from 5 s (bands at 72 k-points) to 11 s (bands at 320 k-points) on 4 vCPUs (AMD EPYC), summing to 45 s.", "BoltzTraP2, band interpolation and Boltzmann transport (4 atoms, 3 bands, 578 irreducible k-points): 6 s on 4 vCPUs (AMD EPYC).", "Together these used 3.4 vCPU-minutes."]}}